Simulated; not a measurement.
{"material": "amorphous SiO₂/largely crystalline HfO₂ with an oxide layer of 75% Li and 25% Th", "family": "dipole layers between amorphous silica and largely crystalline hafnia", "design": {"dopant": "Th", "codopant": "Li", "share": 75}, "added_cations_1e14_per_cm2": {"Li": 5.44, "Th": 1.81}, "method": "Learned potentials made this structure. NEP89 quenched the two films, and PET-MAD relaxed them, and then, with every mass set to 25 u, melted the middle of the stack at 5000 K, held it at 3200 K for 4.5 ps, cooled it to 1400 K in 9 ps and then to 100 K, and relaxed it. r²SCAN at 500 eV (PAW, Γ point, dipole correction) then relaxed it for up to 12 steps, towards 0.12 eV/Å. Atoms tagged 0 stayed where the potentials put them, and those tagged 2 moved as one body. The undoped stacks' and crystalline oxides' values were calculated beforehand in the DFT code, with the same PAW files. A threshold shift is the vacuum step of a blank, which is the same stack with a layer of HfO₂, less this stack's.", "check_against_measurements": "This method missed its check: for six elements, differences between mean shifts were 0.32 V off, where 0.25 was allowed and predicting no change gives 0.44. That supports a large change's direction, and not its size. The other quantities are unchecked. No measured shift was compared for Li. No measured shift was compared for Th.", "limits": "There is no silicon channel, gate metal or fixed charge, and the layer was put at the interface by hand. The potentials have no explicit long-range electrostatics. PET-MAD's energies favour large dipoles more than r²SCAN's do, so it probably exaggerates differences between layers. The slab's free faces can set its gap. The melt's height is fixed by an assumed volume for each oxide, which the added thickness mostly repeats.", "note": "This is one small glass. Its step scatters from glass to glass by 0.6 to 1.2 V, depending on the layer, so only the mean of many is a prediction. A state's shares are as the DFT code divides it among the atoms, and another division would give other shares.", "zero_of_the_shifts": "The blank only adds HfO₂ to HfO₂, which should shift nothing, yet its vacuum step lies 0.26 ± 0.05 V from that of the stack with no layer, for an unknown cause. So the zero of these shifts is unsure by about that much, and those from the blank were mostly more negative than the measured ones.", "threshold_shift_of_all_cells_V": {"mean": -0.895, "standard_error": 0.072, "cells": 128, "mean_from_the_stack_with_no_layer": -0.631}, "r2SCAN": {"vacuum_step_hafnia_less_silica_eV": 0.2, "slab_gap_eV": 4.501, "highest_filled_state_shares": {"O": 0.95, "Si": 0.0, "Hf": 0.05, "Th": 0.0, "Li": 0.0}, "lowest_empty_state_shares": {"O": 0.65, "Si": 0.25, "Hf": 0.03, "Th": 0.03, "Li": 0.04}, "threshold_shift_V": -0.654, "largest_force_left_eV_per_angstrom": 0.315, "dopants": {"Li": {"effective_coordination_number": 3.18, "oxygen_bond_angstrom": 1.967, "share_of_its_oxygens_on_Si": 0.65, "share_of_its_oxygens_on_Hf": 0.65}, "Th": {"effective_coordination_number": 5.96, "oxygen_bond_angstrom": 2.344, "share_of_its_oxygens_on_Si": 0.27, "share_of_its_oxygens_on_Hf": 0.73}}, "Si_O_Si_bridges": 39, "oxygens_on_one_Si": 18, "O_O_bonds": 0}, "structure_from_the_learned_potentials": {"cell_angstrom": [10.5, 10.5, 28.0], "elements": "O O Si Si Si O O O Si O O Si O O Si O Si O Si Si O O O O O Si O Si O O O O Si O Si Si O O Si O O O O Si O O O O O O Si O O Si O O O O O O Si O Si O Si Si O O O Si Si O O O O O O O Hf O O Hf O Hf O Hf Hf O Hf O Hf Hf O O Hf O O O Hf O O O O O O Hf O O Hf O O Hf O O Hf O Hf O Hf O Hf Hf Hf O Hf O Hf O O O Hf O O O O O O O O O Hf O O Hf Th O Li O Li Li Li O Th O O O Li O Li", "tags": "111000111001100110111010000111100000001000100111101011110011111010111000221111211121221112211211222122211221112111112111122122111212121122111112111111111111111", "positions_angstrom": [[4.047, 8.834, 10.098], [7.609, 1.548, 11.967], [1.352, 6.167, 11.103], [5.177, 0.056, 6.827], [10.236, 8.836, 7.212], [8.065, 0.122, 8.526], [2.347, 2.251, 12.21], [5.433, 3.732, 15.377], [6.415, 0.602, 12.404], [1.141, 4.42, 7.606], [4.697, 5.555, 5.646], [1.328, 3.346, 11.491], [5.219, 1.372, 13.273], [2.021, 5.082, 5.241], [1.091, 3.98, 6.04], [2.428, 7.38, 11.262], [4.458, 7.384, 14.17], [6.965, 6.523, 6.789], [9.242, 10.248, 9.547], [4.784, 4.753, 9.495], [1.121, 6.224, 9.478], [5.476, 10.496, 8.39], [8.279, 6.881, 9.25], [4.266, 1.364, 6.427], [8.49, 2.088, 6.797], [3.159, 6.142, 5.772], [2.283, 10.496, 5.456], [5.431, 9.71, 9.808], [2.078, 4.778, 11.564], [1.39, 2.827, 9.934], [4.755, 6.254, 10.247], [9.384, 10.019, 6.416], [2.674, 8.983, 5.97], [4.204, 9.258, 6.547], [2.622, 1.268, 6.44], [8.585, 3.684, 6.453], [8.774, 4.814, 7.633], [2.877, 6.382, 7.359], [1.271, 1.331, 9.368], [6.706, 0.15, 6.22], [2.934, 7.616, 5.088], [1.292, 8.655, 6.801], [0.509, 0.546, 12.938], [8.154, 0.487, 6.948], [1.854, 2.555, 5.861], [8.74, 9.31, 10.752], [3.211, 4.576, 9.124], [6.482, 8.51, 9.908], [5.322, 3.643, 10.493], [9.471, 7.399, 7.02], [1.931, 0.64, 12.135], [7.084, 4.106, 5.862], [7.741, 7.226, 11.965], [0.658, 0.372, 14.622], [5.61, 0.299, 10.97], [4.583, 7.677, 12.555], [10.009, 3.853, 5.607], [5.543, 4.683, 8.01], [5.973, 7.024, 14.581], [0.05, 6.362, 11.969], [7.855, 7.878, 10.513], [4.042, 8.78, 15.034], [7.059, 3.698, 15.186], [2.164, 1.002, 7.999], [4.067, 7.469, 11.05], [2.068, 5.464, 8.422], [10.346, 3.453, 12.112], [1.84, 0.283, 10.514], [3.025, 10.171, 12.719], [8.352, 6.4, 7.652], [6.032, 5.204, 6.536], [10.206, 9.215, 8.793], [9.522, 3.342, 21.268], [2.017, 10.203, 20.649], [9.934, 1.709, 19.161], [4.469, 0.789, 16.297], [7.864, 3.889, 13.769], [4.87, 6.904, 17.372], [3.459, 8.603, 21.097], [3.075, 8.095, 19.176], [10.444, 5.224, 19.184], [3.989, 0.255, 14.418], [10.101, 8.687, 22.912], [6.056, 3.762, 20.072], [2.047, 1.608, 22.574], [3.228, 1.566, 20.911], [3.656, 8.762, 17.327], [0.603, 9.276, 14.896], [9.013, 1.624, 17.147], [4.276, 3.385, 21.063], [8.834, 1.424, 21.063], [0.761, 10.498, 18.955], [2.086, 1.712, 19.107], [6.958, 4.759, 21.808], [6.143, 10.498, 19.916], [2.259, 7.078, 16.939], [9.913, 7.037, 21.026], [7.36, 7.75, 22.839], [6.084, 6.623, 21.887], [3.325, 6.306, 14.581], [10.028, 10.178, 20.772], [1.652, 3.559, 20.774], [2.128, 8.654, 22.727], [6.972, 2.072, 20.636], [6.748, 9.761, 13.254], [0.774, 6.929, 22.487], [1.871, 6.818, 20.789], [5.387, 3.769, 18.088], [8.916, 8.528, 17.558], [5.185, 5.755, 20.034], [2.04, 5.034, 22.797], [5.712, 1.918, 17.334], [2.188, 10.059, 17.538], [10.108, 1.424, 15.276], [7.554, 8.058, 14.018], [7.386, 2.241, 15.947], [8.867, 5.246, 21.028], [10.168, 6.765, 17.015], [1.159, 3.485, 18.682], [0.351, 4.883, 14.531], [1.281, 6.853, 18.753], [3.171, 5.179, 21.088], [0.659, 3.391, 22.468], [9.183, 6.841, 14.194], [8.53, 8.546, 21.434], [10.043, 1.426, 22.756], [6.138, 7.432, 18.894], [2.594, 5.076, 18.93], [0.184, 8.501, 18.833], [7.527, 10.34, 21.432], [9.44, 5.087, 13.21], [10.064, 5.217, 22.808], [7.296, 1.038, 18.18], [5.544, 8.394, 20.65], [7.564, 6.858, 20.462], [4.866, 1.445, 19.158], [4.089, 6.77, 22.149], [4.455, 0.027, 21.335], [2.198, 3.459, 16.904], [7.742, 9.038, 19.186], [8.866, 5.198, 17.674], [9.85, 10.366, 17.399], [7.715, 6.864, 17.812], [0.835, 10.276, 22.362], [0.873, 7.07, 15.038], [10.158, 1.093, 9.54], [2.085, 8.936, 10.007], [8.136, 8.822, 15.762], [0.652, 3.306, 15.617], [6.819, 2.569, 10.598], [4.462, 2.847, 12.045], [10.005, 3.432, 17.25], [3.918, 5.017, 16.732], [5.328, 9.314, 18.287], [7.749, 4.786, 16.143], [2.17, 0.954, 14.95], [2.66, 1.342, 16.931], [7.886, 4.44, 19.276], [9.146, 1.991, 12.872]]}, "structure_after_r2SCAN": {"cell_angstrom": [10.5, 10.5, 28.0], "elements": "O O Si Si Si O O O Si O O Si O O Si O Si O Si Si O O O O O Si O Si O O O O Si O Si Si O O Si O O O O Si O O O O O O Si O O Si O O O O O O Si O Si O Si Si O O O Si Si O O O O O O O Hf O O Hf O Hf O Hf Hf O Hf O Hf Hf O O Hf O O O Hf O O O O O O Hf O O Hf O O Hf O O Hf O Hf O Hf O Hf Hf Hf O Hf O Hf O O O Hf O O O O O O O O O Hf O O Hf Th O Li O Li Li Li O Th O O O Li O Li", "tags": "111000111001100110111010000111100000001000100111101011110011111010111000221111211121221112211211222122211221112111112111122122111212121122111112111111111111111", "positions_angstrom": [[4.084, 8.915, 10.042], [7.891, 1.608, 11.838], [1.462, 6.229, 11.091], [5.177, 0.056, 6.827], [10.236, 8.836, 7.212], [8.065, 0.122, 8.526], [2.562, 2.34, 12.087], [5.893, 3.994, 15.169], [6.618, 0.78, 12.239], [1.141, 4.42, 7.606], [4.697, 5.555, 5.646], [1.452, 3.423, 11.488], [5.461, 1.693, 13.027], [2.021, 5.082, 5.241], [1.091, 3.98, 6.04], [2.521, 7.456, 11.321], [4.859, 7.506, 13.988], [6.965, 6.523, 6.789], [9.259, 10.286, 9.539], [4.801, 4.795, 9.485], [1.206, 6.308, 9.474], [5.476, 10.496, 8.39], [8.302, 6.878, 9.24], [4.266, 1.364, 6.427], [8.49, 2.088, 6.797], [3.159, 6.142, 5.772], [2.283, 10.496, 5.456], [5.505, 9.731, 9.794], [2.22, 4.854, 11.513], [1.365, 2.885, 9.936], [4.72, 6.351, 10.079], [9.384, 10.019, 6.416], [2.674, 8.983, 5.97], [4.204, 9.258, 6.547], [2.622, 1.268, 6.44], [8.585, 3.684, 6.453], [8.774, 4.814, 7.633], [2.877, 6.382, 7.359], [1.293, 1.387, 9.36], [6.706, 0.15, 6.22], [2.934, 7.616, 5.088], [1.292, 8.655, 6.801], [0.813, 0.566, 12.837], [8.154, 0.487, 6.948], [1.854, 2.555, 5.861], [8.763, 9.349, 10.748], [3.228, 4.552, 9.093], [6.519, 8.496, 9.887], [5.442, 3.848, 10.587], [9.471, 7.399, 7.02], [2.208, 0.715, 12.025], [7.084, 4.106, 5.862], [7.874, 7.283, 11.951], [1.063, 0.541, 14.501], [5.779, 0.328, 10.902], [4.866, 7.758, 12.377], [10.009, 3.853, 5.607], [5.543, 4.683, 8.01], [6.381, 7.212, 14.421], [0.13, 6.398, 11.901], [7.91, 7.902, 10.487], [4.381, 8.894, 14.802], [7.469, 3.9, 14.83], [2.164, 1.002, 7.999], [4.146, 7.546, 10.968], [2.068, 5.464, 8.422], [10.549, 3.572, 12.242], [1.962, 0.346, 10.439], [3.356, 10.268, 12.539], [8.352, 6.4, 7.652], [6.032, 5.204, 6.536], [10.206, 9.215, 8.793], [10.084, 3.59, 20.941], [2.578, 10.451, 20.322], [10.488, 1.994, 18.858], [4.952, 0.932, 16.012], [7.964, 3.996, 13.262], [5.37, 7.159, 17.09], [4.02, 8.851, 20.771], [3.618, 8.342, 18.874], [10.929, 5.476, 18.845], [4.441, 0.38, 14.163], [10.662, 8.934, 22.586], [6.628, 4.013, 19.762], [2.608, 1.856, 22.247], [3.789, 1.814, 20.584], [4.197, 9.012, 17.049], [0.939, 9.478, 14.883], [9.495, 1.877, 16.893], [4.838, 3.633, 20.737], [9.395, 1.672, 20.737], [1.3, 10.741, 18.65], [2.615, 1.958, 18.796], [7.519, 5.007, 21.482], [6.685, 10.733, 19.608], [2.751, 7.31, 16.662], [10.475, 7.284, 20.7], [7.921, 7.998, 22.512], [6.646, 6.871, 21.561], [3.774, 6.384, 14.387], [10.589, 10.426, 20.446], [2.213, 3.806, 20.448], [2.689, 8.902, 22.401], [7.531, 2.317, 20.303], [6.724, 9.989, 13.26], [1.335, 7.177, 22.161], [2.432, 7.066, 20.462], [5.944, 3.982, 17.794], [9.44, 8.778, 17.234], [5.739, 6.004, 19.709], [2.601, 5.282, 22.47], [6.188, 2.118, 17.033], [2.71, 10.294, 17.258], [10.549, 1.67, 15.067], [7.889, 8.348, 13.89], [7.868, 2.516, 15.658], [9.428, 5.494, 20.702], [10.673, 7.015, 16.735], [1.646, 3.704, 18.391], [0.756, 5.174, 14.47], [1.783, 7.108, 18.468], [3.732, 5.427, 20.762], [1.22, 3.639, 22.142], [9.577, 7.213, 14.076], [9.091, 8.794, 21.107], [10.604, 1.674, 22.429], [6.684, 7.668, 18.565], [3.106, 5.321, 18.619], [0.716, 8.754, 18.531], [8.088, 10.588, 21.105], [9.65, 5.31, 13.36], [10.625, 5.465, 22.482], [7.779, 1.271, 17.871], [6.105, 8.642, 20.324], [8.125, 7.104, 20.128], [5.366, 1.668, 18.847], [4.65, 7.018, 21.822], [5.016, 0.275, 21.009], [2.702, 3.653, 16.628], [8.298, 9.256, 18.854], [9.399, 5.439, 17.278], [10.329, 10.629, 17.163], [8.209, 7.067, 17.401], [1.396, 10.524, 22.035], [1.386, 7.312, 14.777], [10.2, 1.102, 9.52], [2.154, 9.012, 9.929], [8.452, 9.22, 15.565], [1.178, 3.518, 15.36], [7.097, 3.385, 11.524], [4.481, 2.946, 11.904], [10.5, 3.674, 16.952], [4.383, 5.25, 16.539], [5.882, 9.56, 17.976], [8.532, 5.017, 15.421], [2.602, 1.088, 14.724], [3.162, 1.565, 16.662], [8.427, 4.698, 18.897], [9.36, 2.149, 12.779]]}, "run_times": ["melt and quench of 2 cells with the learned potential PET-MAD, 64 runs (159 atoms): 2,558 to 6,768 s each on 4 vCPUs (AMD EPYC, Intel Xeon).", "r²SCAN relaxation, 128 runs (159 atoms): 116 to 1,027 s each on 16 vCPUs (AMD EPYC, Intel Xeon).", "HSE06 single point, 4 runs (159 atoms): 545 to 753 s each on 16 vCPUs (Intel Xeon)."]}